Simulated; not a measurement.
{"formula": "Ca3In2Si3O12", "space_group": "Ia-3d", "property": "point defect", "of": {"defect": "Ca vacancy"}, "method": {"name": "r²SCAN supercell at one k-point, searched from several starting structures in PBEsol, corrected for its size, and set against HSE06's band edges", "program": "VASP 6.6.1, with our DFT code for the band edges and the permittivity, and pydefect 0.10.1 for the correction", "known_error": "This sort of defect wasn't checked systematically, but donors' levels deeper than 0.1 eV were 0.4 eV from measured ones on average, and anion vacancies' 0.6 eV, and localised holes were up to 0.8 eV too deep; formation energies were 0.5 eV off for Schottky and Frenkel pairs, nearly all in halides, and a like calculation of neutral oxygen vacancies was 0.8 eV off."}, "notes": ["At a charge of 0 or above, the vacancy's holes can bond the anions around it in many ways. So further starting structures brought those anions together, or moved one towards the empty site. The most promising new structures, if any, were also relaxed in r²SCAN, and count where it finds them clearly lower. A still lower one isn't ruled out.", "The remaining notes are on the crystal's structure and ground state.", "The gap in r²SCAN is typically 20 to 30% too narrow, by our tests."], "caution": "Some of these results are doubtful; see the notes after them.", "values": {"host_band_gap_eV": 5.66, "stable_charges": [0, -1, -2], "further_charges_may_be_stable": true, "transition_levels": [{"charges": "0/-1", "above_valence_band_eV": null, "below_conduction_band_eV": null}, {"charges": "-1/-2", "above_valence_band_eV": 2.2, "below_conduction_band_eV": 3.47, "kind": "hole localised at the defect"}], "formation_energy_with_fermi_level_at_valence_band_top_eV": {"0": null, "-1": 5.29, "-2": 7.49}, "formation_energy_with_fermi_level_in_mid_gap_eV": 1.83, "growth_for_these_energies": {"favours_the_defect": "most", "chemical_potentials_from_elements_at_0_K_eV": {"Ca": -6.27}, "in_equilibrium_with": ["O₂ gas at 1000 K and 1 bar", "solid SiO₂ from the Materials Project", "solid In₂Si₂O₇ from the Materials Project"]}, "opposite_growth": {"chemical_potentials_from_elements_at_0_K_eV": {"Ca": -3.69}, "in_equilibrium_with": ["elemental In", "solid Ca₂SiO₄ from the Materials Project"], "adds_to_formation_energy_eV": 2.58}, "unpaired_electrons": {"-1": 1, "-2": 0}, "capture_of_a_carrier": {"charge_before": -1, "captures": "electron", "zero_phonon_line_eV": 3.47, "relaxation_energy_eV": 1.31, "mean_phonon_energy_meV": 66, "huang_rhys_factor": 19.8, "classical_barrier_to_nonradiative_capture_eV": 0.89, "emission_peak_if_radiative_eV": 2.16, "emission_width_at_300_K_eV": 0.75}}, "structure": {"cell": {"a": 12.331}, "sites": [["Ca", "24c", 0.125, 0, 0.25], ["In", "16a", 0, 0, 0], ["Si", "24d", 0.375, 0, 0.25], ["O", "96h", 0.0404, 0.0528, 0.6611]], "relaxed_in": "r²SCAN", "starting_structure": "a calculated one from the Materials Project"}, "ground_state": {"method": "r²SCAN", "program": "our DFT code", "energy_above_hull_meV_per_atom": 0, "magnetic_order": "none"}, "notes_on_the_results": {"notes": ["Charges from +4 to −2 were calculated, in a supercell of 80 atoms whose images lie 10.7 Å apart. There, at one mean-value k-point, away from Γ, VASP relaxed 40 defect structures with PBEsol, and then, with r²SCAN, the best at each charge that the defect held. A relaxation stops, often at its first step in the second functional, once it is predicted to gain under 4 meV more in the first or 8 meV in the second, and that gain is counted. One that runs out of steps may have up to 50 meV left. The size correction (after Kumagai and Oba) uses a static permittivity of 9.6.", "Aligned by the mean electrostatic potential, HSE06's valence-band top lies 0.81 eV below r²SCAN's, and its conduction-band bottom 0.27 eV above r²SCAN's, whose gap is 4.59 eV with the supercell's settings. Unless it is said below, a deep level stays put while those edges move, so its depth changes by that edge's shift.", "The level (0/−1) isn't given: a further hole may well be held like the one before it, but this method can't show how deeply. At the level (−1/−2) the hole is localised on a single O (one with 1 Ca, 1 In and 1 Si neighbours). Its energy is taken from the orbital that it empties, in the distorted cell with that orbital filled, since r²SCAN would spread it out, and moves with the valence-band top from r²SCAN to HSE06. It isn't known whether the defect can turn positive.", "At a charge of −2, its 8 nearest O (at first 2.41 to 2.52 Å away) move about 0.15 Å outwards. At a charge of −1 the defect has the localised hole. 70% of its orbital is on one O, with 23% in all on two more O nearby. The first O's bond to Si, of 1.62 Å, lengthens by 0.06 Å, its bond to In, of 2.11 Å, lengthens by 0.18 Å, and its bond to Ca, of 2.41 Å, lengthens by 0.16 Å.", "At a charge of −1 the defect can capture an electron from the conduction-band bottom, which frees 3.47 eV. The atoms then move, by 2.3 amu^½ Å in mass-weighted distance, and give 1.31 eV to phonons, so the emission peaks at 2.16 eV. Of that relaxation, 0.41 eV is the correction for the cell's size, mostly for the ions' polarisation beyond it. The motion and its forces are only those within the cell. By the forces that set off that motion, the phonons' mean energy is 66 meV, and so the Huang–Rhys factor is 20. That makes the band 0.69 eV wide at half its height in the cold, and 0.75 eV at 300 K. The two states' parabolas cross 0.89 eV up, which is the classical barrier to capture without light. Any error in HSE06's gap passes into these energies. Stiff modes rule the phonons' mean energy, so the Huang–Rhys factor is a lower bound. In our tests in GaN, this method's emission peaks were 0.15 to 0.9 eV too low.", "These further numbers aren't settled. States at a charge of +2, +1 and 0 aren't counted, since this method can't put a further, loosely held hole on the same footing as the trapped first one. If they are counted, then by r²SCAN's own states, at +4, +3, +2, +1, 0, −1 and −2, without the trapped one, (+2/+1) lies 0.60 eV above the valence-band top, (+1/0) lies 0.69 eV above the valence-band top and (0/−1) lies 1.36 eV above the valence-band top.", "With the Fermi level at the valence-band top, In on Ca's site and a distant vacancy of In together cost 2.3 eV less, so there this vacancy may turn into such a pair. By this method a hole also traps itself in the perfect crystal, by 0.88 eV, so no more than the rest of its depth binds it to the defect.", "These numbers aren't settled, and are only for information. With the Fermi level at the valence-band top, the formation energy came out at 5.04 eV or less at a charge of 0. A bound isn't a run's energy, but that of the next charge with a weakly bound carrier added.", "O₂ is taken as no richer than at 1000 K and 1 bar, and all else is at 0 K. With the Fermi level less than 1.92 eV below the conduction-band bottom its energy is below zero, so it would form until it had pushed the Fermi level back.", "HSE06 often makes so wide a gap too narrow, by a few tenths of an eV or, in the widest, by over 2 eV, so levels may lie further from one edge or both than is given, and one just inside the true gap may be missed. The edges' error also passes into the formation energies of charged states, and of those with a shallow or localised carrier."]}, "run_times": {"this_property": ["Our DFT code, r²SCAN single point (80 atoms, 3×3×3 k-mesh): 11 s on 16 vCPUs (AMD EPYC).", "Our DFT code, HSE06 single point (80 atoms, 2×2×2 k-mesh): 2.9 min on 32 vCPUs (AMD EPYC).", "Our DFT code, r²SCAN single point with band energies (80 atoms, 3×3×3 k-mesh, bands at 4 k-points): 12 s on 16 vCPUs (AMD EPYC).", "Our DFT code, r²SCAN DFPT Γ-point phonons, permittivity and Born charges with their ground state (80 atoms, 3×3×3 k-mesh, further k-points of its own for the field's response): 5.4 min on 16 vCPUs (AMD EPYC).", "pydefect, finite-size charge corrections, 44 runs: 2 to 3 s each on 4 vCPUs, summing to 1.7 min.", "Its runs, timed or not, include those on the perfect crystal, and any on an element, but not those behind its hull of competing phases."]}}